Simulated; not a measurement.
{"series": "Core levels of the products of the adsorption of InMe3 on amorphous SiO₂", "what_changes": "how the surface is ended", "about": "These values are gathered from the members' own records, and the series may have further members that aren't given here. A pair of members is compared in the methods that have both. The methods disagree on it if two put it in opposite orders, each by more than any stated margin, and it's otherwise too close to tell if one is within that margin. Signs are counted likewise. A percentage is null where the mean size is within the margin. Agreement between methods doesn't show that they're right.", "quantities": [{"quantity": "In 3d5/2 binding energy from the clean face's vacuum level, in eV", "methods_and_checks": ["Plane-wave PAW DFT in VASP 6.6.1, as the difference of total energies with and without a core hole, corrected on a surface for the hole's periodic images. Each functional takes the same structure, which r²SCAN+rVV10 in our DFT code relaxed, mostly from a learned potential's proposal. Each element's binding energies are tied to one measured line, so the functionals' agreement on their size shows little, and it's their changes between members that test them. The runs have a frozen core, and on our test molecules r²SCAN's 2p shifts of Al, Si, P and S were on average 6 to 7% larger than all-electron PySCF's, by up to 0.6 eV, and some metals' were off by as large a share or more. A small shift whose initial- and final-state parts nearly cancel can be off by a larger one. A member with unlike atoms of an element gives the sort that its note names. Unless the quantity names an element, that atom can be of another element from one member to the next, as the one that binds comes first. Outside metals each face has its own zero, its vacuum level, so a change of binding energy between faces includes that of their potentials, and spectra wouldn't show it as it stands. Members can differ in their site and coverage, and their own records have the known errors."], "members": [{"member": "amorphous SiO₂ with 4.1 Si–CH₃ per nm²", "note": "3d5/2 of In in C2H6In, bonded to 2 C, and to O of the surface; its sort is unchecked against measurements", "r²SCAN": 450.55, "HSE06": 450.58, "PBEsol": 450.48}, {"member": "dried amorphous SiO₂, with strained, exposed Si and 1.4 free OH per nm²", "note": "3d5/2 of In in C2H6In, bonded to 2 C, and to O of the surface; its sort is unchecked against measurements", "r²SCAN": 451.07, "HSE06": 451.1, "PBEsol": 451.0}], "agreement": {"margin": 0.1, "all methods": {"on_each_member's_sign": {"agree": 2, "disagree": 0}, "on_each_pair's_order": {"agree": 1, "disagree": 0}}, "HSE06 against r²SCAN": {"on_each_member's_sign": {"agree": 2, "disagree": 0}, "on_each_pair's_order": {"agree": 1, "disagree": 0}, "mean_difference": 0.03, "mean_absolute_difference_as_percent_of_the_mean_size": 0.0, "mean_absolute_difference_in_changes_between_members_as_percent_of_their_mean_size": 0.0}, "PBEsol against r²SCAN": {"on_each_member's_sign": {"agree": 2, "disagree": 0}, "on_each_pair's_order": {"agree": 1, "disagree": 0}, "mean_difference": -0.07, "mean_absolute_difference_as_percent_of_the_mean_size": 0.0, "mean_absolute_difference_in_changes_between_members_as_percent_of_their_mean_size": 0.0}}}, {"quantity": "shift from free InMe3's In bonded to 3 C, in eV", "methods_and_checks": ["Plane-wave PAW DFT in VASP 6.6.1, as the difference of total energies with and without a core hole, corrected on a surface for the hole's periodic images. Each functional takes the same structure, which r²SCAN+rVV10 in our DFT code relaxed, mostly from a learned potential's proposal. Each element's binding energies are tied to one measured line, so the functionals' agreement on their size shows little, and it's their changes between members that test them. The runs have a frozen core, and on our test molecules r²SCAN's 2p shifts of Al, Si, P and S were on average 6 to 7% larger than all-electron PySCF's, by up to 0.6 eV, and some metals' were off by as large a share or more. A small shift whose initial- and final-state parts nearly cancel can be off by a larger one. A member with unlike atoms of an element gives the sort that its note names. Unless the quantity names an element, that atom can be of another element from one member to the next, as the one that binds comes first. Outside metals each face has its own zero, its vacuum level, so a change of binding energy between faces includes that of their potentials, and spectra wouldn't show it as it stands. Members can differ in their site and coverage, and their own records have the known errors."], "members": [{"member": "amorphous SiO₂ with 4.1 Si–CH₃ per nm²", "note": "3d5/2 of In in C2H6In, bonded to 2 C, and to O of the surface; counted from free InMe3's In bonded to 3 C; its sort is unchecked against measurements", "r²SCAN": 0.06, "HSE06": 0.09, "PBEsol": -0.03}, {"member": "dried amorphous SiO₂, with strained, exposed Si and 1.4 free OH per nm²", "note": "3d5/2 of In in C2H6In, bonded to 2 C, and to O of the surface; counted from free InMe3's In bonded to 3 C; its sort is unchecked against measurements", "r²SCAN": 0.57, "HSE06": 0.61, "PBEsol": 0.5}], "agreement": {"margin": 0.1, "all methods": {"on_each_member's_sign": {"agree": 1, "disagree": 0, "too_close_to_tell": 1}, "on_each_pair's_order": {"agree": 1, "disagree": 0}}, "HSE06 against r²SCAN": {"on_each_member's_sign": {"agree": 1, "disagree": 0, "too_close_to_tell": 1}, "on_each_pair's_order": {"agree": 1, "disagree": 0}, "mean_difference": 0.035, "mean_absolute_difference_as_percent_of_the_mean_size": 11.1, "mean_absolute_difference_in_changes_between_members_as_percent_of_their_mean_size": 2.0}, "PBEsol against r²SCAN": {"on_each_member's_sign": {"agree": 1, "disagree": 0, "too_close_to_tell": 1}, "on_each_pair's_order": {"agree": 1, "disagree": 0}, "mean_difference": -0.08, "mean_absolute_difference_as_percent_of_the_mean_size": 25.4, "mean_absolute_difference_in_changes_between_members_as_percent_of_their_mean_size": 3.9}}}, {"quantity": "C 1s binding energy from the clean face's vacuum level, in eV", "methods_and_checks": ["Plane-wave PAW DFT in VASP 6.6.1, as the difference of total energies with and without a core hole, corrected on a surface for the hole's periodic images. Each functional takes the same structure, which r²SCAN+rVV10 in our DFT code relaxed, mostly from a learned potential's proposal. Each element's binding energies are tied to one measured line, so the functionals' agreement on their size shows little, and it's their changes between members that test them. The runs have a frozen core, and on our test molecules r²SCAN's 2p shifts of Al, Si, P and S were on average 6 to 7% larger than all-electron PySCF's, by up to 0.6 eV, and some metals' were off by as large a share or more. A small shift whose initial- and final-state parts nearly cancel can be off by a larger one. A member with unlike atoms of an element gives the sort that its note names. Unless the quantity names an element, that atom can be of another element from one member to the next, as the one that binds comes first. Outside metals each face has its own zero, its vacuum level, so a change of binding energy between faces includes that of their potentials, and spectra wouldn't show it as it stands. Members can differ in their site and coverage, and their own records have the known errors."], "members": [{"member": "amorphous SiO₂ with 4.1 Si–CH₃ per nm²", "note": "1s of C in CH3, bonded to 3 H, and to Si of the surface; its sort is unchecked against measurements", "r²SCAN": 289.72, "HSE06": 289.77, "PBEsol": 289.74}, {"member": "dried amorphous SiO₂, with strained, exposed Si and 1.4 free OH per nm²", "note": "1s of C in CH3, bonded to 3 H, and to Si of the surface; its sort is unchecked against measurements", "r²SCAN": 290.61, "HSE06": 290.67, "PBEsol": 290.61}], "agreement": {"margin": 0.1, "all methods": {"on_each_member's_sign": {"agree": 2, "disagree": 0}, "on_each_pair's_order": {"agree": 1, "disagree": 0}}, "HSE06 against r²SCAN": {"on_each_member's_sign": {"agree": 2, "disagree": 0}, "on_each_pair's_order": {"agree": 1, "disagree": 0}, "mean_difference": 0.055, "mean_absolute_difference_as_percent_of_the_mean_size": 0.0, "mean_absolute_difference_in_changes_between_members_as_percent_of_their_mean_size": 1.1}, "PBEsol against r²SCAN": {"on_each_member's_sign": {"agree": 2, "disagree": 0}, "on_each_pair's_order": {"agree": 1, "disagree": 0}, "mean_difference": 0.01, "mean_absolute_difference_as_percent_of_the_mean_size": 0.0, "mean_absolute_difference_in_changes_between_members_as_percent_of_their_mean_size": 2.2}}}, {"quantity": "shift from free InMe3's C bonded to 3 H and In, in eV", "methods_and_checks": ["Plane-wave PAW DFT in VASP 6.6.1, as the difference of total energies with and without a core hole, corrected on a surface for the hole's periodic images. Each functional takes the same structure, which r²SCAN+rVV10 in our DFT code relaxed, mostly from a learned potential's proposal. Each element's binding energies are tied to one measured line, so the functionals' agreement on their size shows little, and it's their changes between members that test them. The runs have a frozen core, and on our test molecules r²SCAN's 2p shifts of Al, Si, P and S were on average 6 to 7% larger than all-electron PySCF's, by up to 0.6 eV, and some metals' were off by as large a share or more. A small shift whose initial- and final-state parts nearly cancel can be off by a larger one. A member with unlike atoms of an element gives the sort that its note names. Unless the quantity names an element, that atom can be of another element from one member to the next, as the one that binds comes first. Outside metals each face has its own zero, its vacuum level, so a change of binding energy between faces includes that of their potentials, and spectra wouldn't show it as it stands. Members can differ in their site and coverage, and their own records have the known errors."], "members": [{"member": "amorphous SiO₂ with 4.1 Si–CH₃ per nm²", "note": "1s of C in CH3, bonded to 3 H, and to Si of the surface; counted from free InMe3's C bonded to 3 H and In; its sort is unchecked against measurements", "r²SCAN": 0.37, "HSE06": 0.38, "PBEsol": 0.27}, {"member": "dried amorphous SiO₂, with strained, exposed Si and 1.4 free OH per nm²", "note": "1s of C in CH3, bonded to 3 H, and to Si of the surface; counted from free InMe3's C bonded to 3 H and In; its sort is unchecked against measurements", "r²SCAN": 1.26, "HSE06": 1.29, "PBEsol": 1.14}], "agreement": {"margin": 0.1, "all methods": {"on_each_member's_sign": {"agree": 2, "disagree": 0}, "on_each_pair's_order": {"agree": 1, "disagree": 0}}, "HSE06 against r²SCAN": {"on_each_member's_sign": {"agree": 2, "disagree": 0}, "on_each_pair's_order": {"agree": 1, "disagree": 0}, "mean_difference": 0.02, "mean_absolute_difference_as_percent_of_the_mean_size": 2.5, "mean_absolute_difference_in_changes_between_members_as_percent_of_their_mean_size": 2.2}, "PBEsol against r²SCAN": {"on_each_member's_sign": {"agree": 2, "disagree": 0}, "on_each_pair's_order": {"agree": 1, "disagree": 0}, "mean_difference": -0.11, "mean_absolute_difference_as_percent_of_the_mean_size": 13.5, "mean_absolute_difference_in_changes_between_members_as_percent_of_their_mean_size": 2.2}}}, {"quantity": "shift from the substrate's own line, of a surface atom that the species has changed, in eV", "methods_and_checks": ["Plane-wave PAW DFT in VASP 6.6.1, as the difference of total energies with and without a core hole, corrected on a surface for the hole's periodic images. Each functional takes the same structure, which r²SCAN+rVV10 in our DFT code relaxed, mostly from a learned potential's proposal. Each element's binding energies are tied to one measured line, so the functionals' agreement on their size shows little, and it's their changes between members that test them. The runs have a frozen core, and on our test molecules r²SCAN's 2p shifts of Al, Si, P and S were on average 6 to 7% larger than all-electron PySCF's, by up to 0.6 eV, and some metals' were off by as large a share or more. A small shift whose initial- and final-state parts nearly cancel can be off by a larger one. A member with unlike atoms of an element gives the sort that its note names. Unless the quantity names an element, that atom can be of another element from one member to the next, as the one that binds comes first. Outside metals each face has its own zero, its vacuum level, so a change of binding energy between faces includes that of their potentials, and spectra wouldn't show it as it stands. Members can differ in their site and coverage, and their own records have the known errors."], "members": [{"member": "amorphous SiO₂ with 4.1 Si–CH₃ per nm²", "note": "2p3/2 of surface Si bonded to 3 O, and to C of the species; its sort is unchecked against measurements", "r²SCAN": -0.71, "HSE06": -0.7, "PBEsol": -0.63}, {"member": "dried amorphous SiO₂, with strained, exposed Si and 1.4 free OH per nm²", "note": "2p3/2 of surface Si bonded to 3 O, and to C of the species; its sort is unchecked against measurements", "r²SCAN": -0.36, "HSE06": -0.35, "PBEsol": -0.32}], "agreement": {"margin": 0.1, "all methods": {"on_each_member's_sign": {"agree": 2, "disagree": 0}, "on_each_pair's_order": {"agree": 1, "disagree": 0}}, "HSE06 against r²SCAN": {"on_each_member's_sign": {"agree": 2, "disagree": 0}, "on_each_pair's_order": {"agree": 1, "disagree": 0}, "mean_difference": 0.01, "mean_absolute_difference_as_percent_of_the_mean_size": 1.9, "mean_absolute_difference_in_changes_between_members_as_percent_of_their_mean_size": 0.0}, "PBEsol against r²SCAN": {"on_each_member's_sign": {"agree": 2, "disagree": 0}, "on_each_pair's_order": {"agree": 1, "disagree": 0}, "mean_difference": 0.06, "mean_absolute_difference_as_percent_of_the_mean_size": 11.2, "mean_absolute_difference_in_changes_between_members_as_percent_of_their_mean_size": 11.4}}}]}